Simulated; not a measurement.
{"material": "amorphous Zr₀.₇P₀.₃O₁.₃₁N₀.₅₆ on monolayer WSe₂", "family": "amorphous insulators on monolayer channels", "design": {"channel": "WSe2", "host": "Zr", "guest": "P", "share": 0.3, "nitrogen": 0.3}, "what": "one periodic stack of amorphous Zr₀.₇P₀.₃O₁.₃₁N₀.₅₆ and monolayer WSe₂, with two interfaces", "formula": "W12Zr30H8N25O59P13Se24", "method": "A stack is periodic, with one perfect trigonal prismatic sheet of 12 formula units between the two faces of a film of the insulator. The film was melted and quenched alone by the learned potential PET-MAD, with every mass set to 25 u, and four hydrogens on each face, which extra anions balance (two H₂O in an oxide). Restraints kept it within 21 Å, the anions apart, and each hydrogen on an anion near its face. That potential, with D3's dispersion, laid the sheet on the film and set the stack's height. Then r²SCAN+rVV10 relaxed its atoms for up to about eight steps at Γ, and r²SCAN at one other k-point lined up the sheet and the film's middle by the potentials at their atoms. The insulator's edges are medians over 6 cells of the glass alone, which PET-MAD quenched and r²SCAN relaxed. They are from PBE0 with 1/ε∞ of exact exchange, in one snapshot of PET-MAD's zero-point and 300 K vibrations. The sheet is cut from the 2H crystal, as r²SCAN+rVV10 relaxes that. Its edges are the free sheet's in HSE06, each moved as spin–orbit coupling moves r²SCAN's. The code is our DFT code, but for the crystal, the spin–orbit shifts and the glass's ε∞, which are VASP's.", "check_against_measurements": {"summary": "This method failed its check, against 20 barriers for holes by photoemission on MoS₂ and WS₂ of one or more layers. A change of insulator was 1.31 eV off (root mean square), where 0.5 was allowed and predicting no change gives 1.28. The values were 1.0 eV off, and the worst, one each of TiO₂ and ZnO, 2.5 eV. Three changes of channel on silica were 0.95 eV off, against 0.57. Six conduction edges by internal photoemission were from 0.4 eV too low to 1.4 eV too high. These figures are from before hydrogen was tethered to the anions in the melt. The channel's gap, which the barrier for electrons subtracts, is unchecked, as are the density, the permittivity and the bonds.", "properties": {}}, "caveats": ["The barriers rest on the dipoles of the film's faces, which the potential and the assumed amount of hydrogen set, and the standard errors leave that out. The potential feels no long-range field, and nothing keeps a film unpolarised. So a stack's barriers are for the film's middle, between faces whose own can differ by 2 eV. An insulator that is grown on a sheet may meet it quite differently, and its screening of the sheet's gap isn't included.", "A stack has a gap if r²SCAN gives it over 0.3 eV at its one k-point. The others are averaged in, and the mean is unsound if they are the majority.", "By our own rule, a cell is partly crystallised if its cations' strongest Bragg peak is over half a perfect crystal's. Glassy ones have 0.15 to 0.4 of it, and some lie between.", "The hybrid's gaps of these glasses can miss those of real films by about 2 eV either way. Silica's is 9.9 eV against a measured 8.9 (Afanas'ev and Stesmans, 2000).", "The quick quench leaves defects in some films, such as molecules of water, or silicon with under four anions."], "this_stack": {"electron_barrier_ev": 1.386, "hole_barrier_ev": 1.335, "r2scan_gap_at_one_k_point_ev": 0.024}, "mean_of_all_stacks": {"electron_barrier_ev": 0.914, "hole_barrier_ev": 1.806, "percent_with_a_gap": 75.0}, "partly_crystallised": false, "strongest_bragg_peak_of_the_cations": 0.187, "closest_pair_across_without_hydrogen": {"atoms": "Se–O", "angstrom": 2.89}, "hydrogens_on_no_anion": 0, "oxygens_with_two_or_more_hydrogens": 2, "quench_ps": 14.7, "structure_from_learned_potential": {"lattice_angstrom": [[11.424, 0.0, 0.0], [-5.712, 9.894, 0.0], [0.0, 0.0, 24.377]], "sites_fractional": [["W", 0.1536, 0.6716, 0.0601], ["Se", 0.8197, 0.3394, 0.9925], ["Se", 0.8189, 0.338, 0.1268], ["W", 0.3197, 0.0056, 0.0599], ["Se", 0.9865, 0.6726, 0.9928], ["Se", 0.9867, 0.6718, 0.1284], ["W", 0.1529, 0.1725, 0.0594], ["Se", 0.8202, 0.8387, 0.9916], ["Se", 0.8194, 0.8388, 0.1282], ["W", 0.32, 0.5046, 0.0592], ["Se", 0.9861, 0.1722, 0.9912], ["Se", 0.9866, 0.1726, 0.1281], ["W", 0.4874, 0.8386, 0.0597], ["Se", 0.1533, 0.5057, 0.9911], ["Se", 0.1547, 0.5052, 0.1276], ["W", 0.4862, 0.3386, 0.0596], ["Se", 0.153, 0.005, 0.9916], ["Se", 0.1527, 0.0067, 0.1276], ["W", 0.6532, 0.6714, 0.0597], ["Se", 0.32, 0.3382, 0.9908], ["Se", 0.3192, 0.3384, 0.1278], ["W", 0.8198, 0.0055, 0.0598], ["Se", 0.4871, 0.6719, 0.9912], ["Se", 0.4863, 0.6709, 0.1277], ["W", 0.6519, 0.1708, 0.0595], ["Se", 0.3199, 0.8383, 0.9917], ["Se", 0.3209, 0.8388, 0.1279], ["W", 0.819, 0.5061, 0.0602], ["Se", 0.486, 0.1713, 0.9914], ["Se", 0.4862, 0.1722, 0.128], ["W", 0.9862, 0.8391, 0.0602], ["Se", 0.6534, 0.505, 0.9913], ["Se", 0.6521, 0.505, 0.1283], ["W", 0.9878, 0.3391, 0.0597], ["Se", 0.6533, 0.0051, 0.9912], ["Se", 0.6532, 0.0054, 0.128], ["P", 0.4789, 0.2436, 0.2863], ["O", 0.4212, 0.9375, 0.6791], ["Zr", 0.7875, 0.6994, 0.5618], ["Zr", 0.547, 0.4111, 0.6546], ["P", 0.2815, 0.6442, 0.7585], ["N", 0.5297, 0.5839, 0.6708], ["O", 0.5735, 0.2888, 0.5916], ["O", 0.5742, 0.0953, 0.4143], ["O", 0.9995, 0.2054, 0.5038], ["O", 0.9789, 0.5908, 0.5877], ["O", 0.2453, 0.9548, 0.2388], ["O", 0.7568, 0.7895, 0.636], ["Zr", 0.4872, 0.2532, 0.7693], ["O", 0.1276, 0.6755, 0.2622], ["O", 0.1567, 0.1505, 0.5776], ["O", 0.3602, 0.6123, 0.3261], ["N", 0.6521, 0.4433, 0.7296], ["O", 0.8912, 0.8985, 0.4445], ["Zr", 0.1759, 0.8904, 0.5693], ["O", 0.1701, 0.013, 0.4891], ["O", 0.4761, 0.7987, 0.2433], ["P", 0.3606, 0.5886, 0.3889], ["O", 0.6777, 0.0989, 0.6938], ["O", 0.902, 0.6307, 0.6918], ["O", 0.0609, 0.0593, 0.6678], ["O", 0.5124, 0.3137, 0.3454], ["Zr", 0.3866, 0.8951, 0.2769], ["N", 0.8187, 0.2948, 0.6206], ["O", 0.4185, 0.0398, 0.7736], ["Zr", 0.4291, 0.8716, 0.4052], ["P", 0.9319, 0.3691, 0.3699], ["P", 0.7264, 0.2205, 0.8202], ["Zr", 0.3719, 0.237, 0.5449], ["O", 0.0304, 0.5025, 0.3312], ["O", 0.0433, 0.1303, 0.3769], ["Zr", 0.2152, 0.3506, 0.7445], ["O", 0.61, 0.4991, 0.4103], ["N", 0.1418, 0.8391, 0.6508], ["N", 0.8557, 0.6829, 0.3731], ["O", 0.1006, 0.8788, 0.4037], ["N", 0.7871, 0.3622, 0.3748], ["O", 0.6039, 0.357, 0.2559], ["Zr", 0.7035, 0.5114, 0.3251], ["O", 0.4668, 0.7276, 0.5948], ["O", 0.5135, 0.8929, 0.4812], ["Zr", 0.8784, 0.249, 0.6981], ["O", 0.0152, 0.2296, 0.7421], ["Zr", 0.5978, 0.8562, 0.5461], ["O", 0.2732, 0.832, 0.3462], ["N", 0.3291, 0.2141, 0.2702], ["Zr", 0.5332, 0.0923, 0.503], ["N", 0.3398, 0.2945, 0.7776], ["Zr", 0.9846, 0.0162, 0.5109], ["O", 0.9199, 0.041, 0.2923], ["O", 0.7957, 0.3031, 0.765], ["O", 0.9779, 0.1944, 0.6224], ["P", 0.0049, 0.5335, 0.2674], ["O", 0.4291, 0.4084, 0.5867], ["N", 0.4906, 0.1092, 0.2898], ["O", 0.2798, 0.4907, 0.5373], ["O", 0.7395, 0.8388, 0.3567], ["O", 0.5183, 0.6918, 0.3994], ["P", 0.2222, 0.9926, 0.4335], ["Zr", 0.9719, 0.8561, 0.682], ["O", 0.6664, 0.7238, 0.5072], ["O", 0.8098, 0.9809, 0.5461], ["O", 0.7391, 0.2099, 0.2521], ["O", 0.0205, 0.3984, 0.4193], ["Zr", 0.9772, 0.4836, 0.803], ["P", 0.1007, 0.5888, 0.5583], ["N", 0.9764, 0.8588, 0.5637], ["Zr", 0.8356, 0.1801, 0.557], ["N", 0.7674, 0.7168, 0.7316], ["Zr", 0.0732, 0.6247, 0.6729], ["O", 0.4154, 0.7534, 0.782], ["Zr", 0.7759, 0.4111, 0.5737], ["O", 0.6161, 0.2591, 0.8334], ["O", 0.0819, 0.9073, 0.7471], ["O", 0.6305, 0.8339, 0.7101], ["O", 0.3249, 0.9497, 0.4502], ["N", 0.1966, 0.5106, 0.799], ["O", 0.8648, 0.5831, 0.7899], ["O", 0.1851, 0.7293, 0.5325], ["O", 0.0353, 0.8656, 0.2983], ["O", 0.2914, 0.5689, 0.7066], ["N", 0.8984, 0.2316, 0.3376], ["N", 0.3082, 0.4405, 0.4072], ["P", 0.7841, 0.5833, 0.7392], ["O", 0.6213, 0.6108, 0.2949], ["Zr", 0.6586, 0.1358, 0.3395], ["O", 0.9983, 0.4544, 0.715], ["Zr", 0.3521, 0.5318, 0.6167], ["Zr", 0.7053, 0.3895, 0.4514], ["Zr", 0.4012, 0.3215, 0.4178], ["N", 0.1347, 0.2797, 0.289], ["O", 0.8871, 0.5629, 0.2793], ["N", 0.3725, 0.0525, 0.5643], ["P", 0.2785, 0.3264, 0.2641], ["N", 0.6224, 0.0446, 0.5696], ["Zr", 0.5438, 0.1067, 0.6365], ["N", 0.864, 0.3172, 0.856], ["Zr", 0.9406, 0.9214, 0.3558], ["P", 0.1104, 0.1879, 0.6329], ["N", 0.188, 0.7107, 0.745], ["Zr", 0.5593, 0.7493, 0.3055], ["Zr", 0.7134, 0.7108, 0.4235], ["O", 0.043, 0.4686, 0.5209], ["O", 0.7832, 0.548, 0.5051], ["O", 0.1757, 0.5782, 0.6103], ["O", 0.4623, 0.2092, 0.685], ["Zr", 0.1663, 0.3868, 0.4777], ["N", 0.5032, 0.2691, 0.4768], ["Zr", 0.2567, 0.9158, 0.728], ["O", 0.2939, 0.6579, 0.4198], ["O", 0.7233, 0.5402, 0.6132], ["N", 0.223, 0.3258, 0.6582], ["N", 0.0699, 0.609, 0.8703], ["P", 0.0032, 0.1763, 0.323], ["N", 0.7446, 0.2735, 0.5064], ["N", 0.6728, 0.0657, 0.8116], ["N", 0.5471, 0.9244, 0.3356], ["Zr", 0.5574, 0.9522, 0.7504], ["O", 0.9783, 0.4226, 0.2297], ["O", 0.2835, 0.1169, 0.3972], ["O", 0.2709, 0.2764, 0.4832], ["P", 0.6572, 0.7231, 0.689], ["Zr", 0.0506, 0.7318, 0.3403], ["H", 0.2728, 0.0513, 0.2466], ["H", 0.6877, 0.2492, 0.2368], ["H", 0.8349, 0.2762, 0.2448], ["H", 0.152, 0.909, 0.2548], ["H", 0.2272, 0.528, 0.8388], ["H", 0.0112, 0.6336, 0.8932], ["H", 0.1617, 0.6938, 0.8672], ["H", 0.8672, 0.3091, 0.897]]}, "structure_after_r2scan": {"lattice_angstrom": [[11.424, 0.0, 0.0], [-5.712, 9.894, 0.0], [0.0, 0.0, 24.377]], "sites_fractional": [["W", 0.1235, 0.6735, 0.0578], ["Se", 0.7904, 0.3414, 0.9905], ["Se", 0.7911, 0.341, 0.1264], ["W", 0.291, 0.0068, 0.0586], ["Se", 0.9567, 0.6748, 0.9902], ["Se", 0.9583, 0.6743, 0.1274], ["W", 0.1229, 0.1742, 0.0581], ["Se", 0.7918, 0.8412, 0.9901], ["Se", 0.7904, 0.8404, 0.1272], ["W", 0.2919, 0.5067, 0.0572], ["Se", 0.9568, 0.1742, 0.9897], ["Se", 0.9576, 0.1753, 0.1273], ["W", 0.46, 0.8418, 0.0577], ["Se", 0.1249, 0.5079, 0.9889], ["Se", 0.1278, 0.509, 0.1261], ["W", 0.4593, 0.3418, 0.0583], ["Se", 0.1244, 0.0076, 0.9899], ["Se", 0.1249, 0.0091, 0.1271], ["W", 0.6234, 0.6739, 0.0581], ["Se", 0.2915, 0.3395, 0.9892], ["Se", 0.291, 0.3407, 0.1261], ["W", 0.791, 0.0073, 0.0586], ["Se", 0.4584, 0.6746, 0.9888], ["Se", 0.457, 0.6733, 0.1264], ["W", 0.6227, 0.1735, 0.0584], ["Se", 0.2915, 0.8409, 0.9896], ["Se", 0.2922, 0.8393, 0.1262], ["W", 0.7907, 0.5079, 0.0587], ["Se", 0.457, 0.1738, 0.9897], ["Se", 0.4572, 0.1739, 0.1273], ["W", 0.9589, 0.8422, 0.0589], ["Se", 0.625, 0.5079, 0.9896], ["Se", 0.6245, 0.5084, 0.1274], ["W", 0.9598, 0.3427, 0.0583], ["Se", 0.6258, 0.0089, 0.9894], ["Se", 0.6242, 0.0076, 0.1272], ["P", 0.4868, 0.246, 0.2865], ["O", 0.4221, 0.926, 0.6819], ["Zr", 0.7955, 0.6987, 0.5615], ["Zr", 0.5585, 0.4078, 0.6544], ["P", 0.2866, 0.6381, 0.759], ["N", 0.5398, 0.5805, 0.6706], ["O", 0.5906, 0.2854, 0.5946], ["O", 0.5833, 0.0971, 0.4152], ["O", 0.0107, 0.2092, 0.5059], ["O", 0.9943, 0.6006, 0.586], ["O", 0.2545, 0.9592, 0.2375], ["O", 0.7704, 0.7887, 0.6386], ["Zr", 0.4921, 0.2445, 0.7694], ["O", 0.1336, 0.6786, 0.2623], ["O", 0.1599, 0.1457, 0.5787], ["O", 0.3668, 0.6166, 0.3268], ["N", 0.6537, 0.4377, 0.7326], ["O", 0.8985, 0.9014, 0.4433], ["Zr", 0.1794, 0.8879, 0.5725], ["O", 0.1819, 0.0181, 0.49], ["O", 0.4831, 0.8033, 0.2434], ["P", 0.3691, 0.5917, 0.3894], ["O", 0.6811, 0.0993, 0.6903], ["O", 0.9041, 0.6179, 0.6944], ["O", 0.0797, 0.0546, 0.6713], ["O", 0.517, 0.3186, 0.3449], ["Zr", 0.3921, 0.8974, 0.278], ["N", 0.865, 0.3195, 0.6189], ["O", 0.4203, 0.035, 0.7742], ["Zr", 0.4362, 0.8725, 0.406], ["P", 0.9398, 0.3706, 0.3694], ["P", 0.7346, 0.2199, 0.8186], ["Zr", 0.373, 0.2326, 0.5445], ["O", 0.0386, 0.5037, 0.3308], ["O", 0.0516, 0.1347, 0.3767], ["Zr", 0.2104, 0.3441, 0.7441], ["O", 0.6209, 0.5004, 0.4113], ["N", 0.1443, 0.8309, 0.6542], ["N", 0.8636, 0.6862, 0.3737], ["O", 0.1094, 0.8812, 0.4051], ["N", 0.7956, 0.3642, 0.3751], ["O", 0.6131, 0.3579, 0.2561], ["Zr", 0.7101, 0.5121, 0.3251], ["O", 0.4767, 0.7269, 0.5962], ["O", 0.5214, 0.8951, 0.4821], ["Zr", 0.8837, 0.2448, 0.6955], ["O", 0.0149, 0.2183, 0.7434], ["Zr", 0.6048, 0.856, 0.5459], ["O", 0.2814, 0.8337, 0.3474], ["N", 0.3379, 0.218, 0.2688], ["Zr", 0.5441, 0.0946, 0.503], ["N", 0.3412, 0.2867, 0.7746], ["Zr", 0.9925, 0.0165, 0.51], ["O", 0.9322, 0.0456, 0.2911], ["O", 0.8006, 0.3021, 0.7637], ["O", 0.9695, 0.1652, 0.6259], ["P", 0.0112, 0.5362, 0.2676], ["O", 0.429, 0.3953, 0.5914], ["N", 0.4973, 0.1115, 0.2917], ["O", 0.2939, 0.4912, 0.538], ["O", 0.7481, 0.8423, 0.3554], ["O", 0.5271, 0.6965, 0.3992], ["P", 0.232, 0.9957, 0.4341], ["Zr", 0.9763, 0.8495, 0.6851], ["O", 0.673, 0.7217, 0.5073], ["O", 0.8165, 0.9794, 0.5439], ["O", 0.7432, 0.2061, 0.2507], ["O", 0.0288, 0.3974, 0.4186], ["Zr", 0.986, 0.4825, 0.8032], ["P", 0.1167, 0.5964, 0.5577], ["N", 0.9842, 0.859, 0.5623], ["Zr", 0.8475, 0.1807, 0.5575], ["N", 0.773, 0.7107, 0.7341], ["Zr", 0.0725, 0.6108, 0.6722], ["O", 0.4195, 0.752, 0.7811], ["Zr", 0.7897, 0.4135, 0.5741], ["O", 0.6224, 0.2531, 0.834], ["O", 0.0808, 0.8932, 0.7518], ["O", 0.64, 0.8302, 0.711], ["O", 0.3355, 0.954, 0.451], ["N", 0.2053, 0.507, 0.8013], ["O", 0.868, 0.5756, 0.7928], ["O", 0.2054, 0.7388, 0.5345], ["O", 0.0455, 0.8687, 0.299], ["O", 0.2994, 0.5628, 0.7079], ["N", 0.9063, 0.2334, 0.3367], ["N", 0.319, 0.4438, 0.408], ["P", 0.7888, 0.5771, 0.7418], ["O", 0.6285, 0.6125, 0.2962], ["Zr", 0.6673, 0.1348, 0.3399], ["O", 0.0144, 0.4476, 0.7187], ["Zr", 0.3598, 0.5306, 0.6175], ["Zr", 0.7164, 0.3913, 0.4524], ["Zr", 0.4111, 0.3242, 0.4186], ["N", 0.1454, 0.2874, 0.2894], ["O", 0.8935, 0.5649, 0.2807], ["N", 0.3789, 0.0517, 0.5666], ["P", 0.2897, 0.3318, 0.2658], ["N", 0.6313, 0.0467, 0.5707], ["Zr", 0.53, 0.0917, 0.6348], ["N", 0.8718, 0.3102, 0.8551], ["Zr", 0.949, 0.9252, 0.3552], ["P", 0.111, 0.1768, 0.6346], ["N", 0.1875, 0.698, 0.7452], ["Zr", 0.5662, 0.7513, 0.305], ["Zr", 0.7213, 0.714, 0.4227], ["O", 0.0623, 0.482, 0.5177], ["O", 0.7945, 0.5486, 0.5064], ["O", 0.1849, 0.5775, 0.6103], ["O", 0.468, 0.2049, 0.686], ["Zr", 0.1764, 0.3916, 0.4779], ["N", 0.5119, 0.2704, 0.4788], ["Zr", 0.2539, 0.9018, 0.7318], ["O", 0.3018, 0.6586, 0.4217], ["O", 0.7334, 0.5398, 0.6134], ["N", 0.216, 0.3222, 0.6584], ["N", 0.0732, 0.6193, 0.8683], ["P", 0.0125, 0.1799, 0.3224], ["N", 0.7565, 0.2761, 0.5072], ["N", 0.6775, 0.0635, 0.8091], ["N", 0.554, 0.9264, 0.3361], ["Zr", 0.5642, 0.9455, 0.7458], ["O", 0.9823, 0.4264, 0.2289], ["O", 0.2931, 0.1198, 0.3977], ["O", 0.2776, 0.276, 0.4831], ["P", 0.6666, 0.7185, 0.6897], ["Zr", 0.0569, 0.7337, 0.3416], ["H", 0.2803, 0.0551, 0.2457], ["H", 0.6957, 0.2524, 0.2381], ["H", 0.8396, 0.2715, 0.2447], ["H", 0.1611, 0.9111, 0.2532], ["H", 0.2461, 0.5239, 0.8396], ["H", 0.0242, 0.6684, 0.8804], ["H", 0.1725, 0.679, 0.8776], ["H", 0.8707, 0.299, 0.8962]]}, "definitions": "The barrier for holes is the channel's valence edge less the insulator's, and that for electrons is the insulator's conduction edge less the channel's. By our own rule, the glass's valence edge passes over one filled level for every 20 anions, which in oxides usually puts it 0.2 to 0.7 eV under the highest, and with nitrogen can put it further. Its conduction edge passes over up to as many empty levels that are spread over fewer than ten atoms.", "run_times": ["r²SCAN and HSE06 on the channel in our DFT code, 2 runs (3 to 12 atoms): 24 to 45 s each on 16 vCPUs (AMD EPYC, Intel Xeon).", "melt, quench and vibrations of the glass with PET-MAD, 6 runs (106 atoms): 2,125 to 3,042 s each on 4 vCPUs (AMD EPYC).", "r²SCAN relaxation of the glass in our DFT code, 6 runs (106 atoms): 198 to 1,381 s each on 16 vCPUs (AMD EPYC, Intel Xeon).", "levels of the glass in our DFT code, once with HSE06 and twice with dielectric-dependent PBE0, 6 runs (106 atoms): 187 to 373 s each on 16 vCPUs (AMD EPYC).", "melt and quench of the film with PET-MAD, 16 runs (135 atoms): 894 to 3,313 s each on 4 vCPUs (AMD EPYC, Intel Xeon).", "relaxation of the sheet on the film with PET-MAD and D3, 16 runs (171 atoms): 545 to 846 s each on 4 vCPUs (AMD EPYC).", "r²SCAN+rVV10 relaxation of the stack in our DFT code, 16 runs (171 atoms): 83 to 213 s each on 16 vCPUs (AMD EPYC, Intel Xeon)."]}